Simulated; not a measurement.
{"formula": "Ba3MgW2O9", "space_group": "C2", "property": "orbital make-up of the electronic states", "method": {"name": "r²SCAN+U (U = 3 eV on W), with Löwdin's projections of the states", "program": "our DFT code", "known_error": "In our tests on eleven compounds of Cr to Ni, VASP's U, which acts on other orbitals than our DFT code's, gave the d states 1 to 9 points more of the valence edge, in one made the lowest empty state another band's, and moved the d states' centre up by up to 0.4 eV and the anion's p down by up to 0.6 in the five where those were compared, while another choice of orbitals often changes a share by 10 to 60% of itself."}, "notes": ["Our DFT code projects the states on free atoms' orbitals, made orthogonal by Löwdin's method, and our own script averages over energy, so counts and shares are approximate.", "A shell's centre is the mean energy of the middle 80% of its filled states, over all its element's atoms, and its marks are the means around their 10% and 90% points. Its count includes its share of the bonds, so a formally empty shell has one too.", "What a shell has below the lowest energy that is counted, as in the 2s bands of N, O and F, is left out, so its count can be short.", "Energies are from the valence-band top, and states are counted down to −12 eV, or −17 for Ba 5p. A shell may have gaps between its marks, so its centre is a mean and needn't be a level. Weight in a distant band can pull a mark far out, and the centre too.", "The U lowers the filled states of the shell that it acts on and raises the empty ones, so these figures depend on its size.", "The shares of the highest filled and the lowest empty state are means over any states that are degenerate with them. Those within 0.3 eV can differ, since a flatter band nearby can outweigh that state.", "The rest of the states lies in shells that aren't named, such as most elements' outer s, or in no orbital, as between the atoms. Most metals' empty p shells aren't projected on, so their neighbours' counts and shares take in part of that weight.", "The empty d shell of Ba is projected on for the shares, and not for the counts.", "The d shell of Ba is wide enough to take in part of the neighbours' states, so its weight in the filled states can be too high.", "These states are calculated without spin–orbit coupling, which would split Ba 5p and W 5d.", "The remaining notes are on the crystal's structure and ground state.", "The gap in r²SCAN+U may be too narrow, but a U on Mo or W can also open a gap in a crystal that is really a metal.", "The magnetic orders were compared without spin–orbit coupling, which is strong on W, and can change which is lowest.", "r²SCAN+U can choose the wrong magnetic order, or give one to a crystal that really has none.", "A U can give moments to a compound with one d electron that really has none, as it does the metal SrVO₃, and VO₂, whose ions really pair.", "With a U, an order of the d orbitals can distort a crystal far more than it really does."], "caution": "The crystal's structure or ground state is in some doubt; see the notes after the results.", "structure": {"cell": {"a": 10.052, "b": 5.722, "c": 7.056, "beta": 90.91}, "sites": [["Ba", "2a", 0, 0, 0], ["Ba", "4c", 0.1667, 0.4935, 0.3391], ["Mg", "2b", 0, 0.9993, 0.5], ["W", "4c", 0.1658, 0.4955, 0.8272], ["O", "2a", 0, 0.4971, 0], ["O", "4c", 0.0864, 0.2503, 0.6745], ["O", "4c", 0.0872, 0.7345, 0.6806], ["O", "4c", 0.1725, 0.9902, 0.3271], ["O", "4c", 0.2472, 0.2667, 0.0014]], "relaxed_in": "r²SCAN+U (U = 3 eV on W)", "starting_structure": "a calculated one from the Alexandria database"}, "values": {"filled_shells": {"Ba 5p": {"electrons_per_atom": 5.9, "centre_eV": -12.51, "lower_mark_eV": -12.8, "upper_mark_eV": -11.0}, "W 5d": {"electrons_per_atom": 3.3, "centre_eV": -5.25, "lower_mark_eV": -7.1, "upper_mark_eV": -0.6}, "O 2p": {"electrons_per_atom": 5.1, "centre_eV": -4.25, "lower_mark_eV": -6.6, "upper_mark_eV": -2.7}}, "shares_within_0.3_eV_of_the_valence_band_top_percent": {"W 5d": 52, "O 2p": 41, "Ba 5d": 4, "the rest": 3}, "shares_within_0.3_eV_of_the_conduction_band_bottom_percent": {"W 5d": 69, "O 2p": 21, "Ba 5d": 6, "the rest": 4}, "shares_of_the_highest_filled_state_percent": {"W 5d": 49, "O 2p": 46, "Ba 5d": 2, "the rest": 3}, "shares_of_the_lowest_empty_state_percent": {"W 5d": 70, "O 2p": 19, "Ba 5d": 7, "the rest": 4}}, "ground_state": {"method": "r²SCAN+U", "program": "our DFT code", "energy_above_hull_meV_per_atom": 43, "magnetic_order": "antiferromagnetic"}, "notes_on_the_results": {"notes": ["The highest energy at which Ba 5p holds most of the states is −12.16 eV, and the next band begins 4.40 eV above that.", "The remaining notes are on the crystal's structure and ground state.", "The crystal's relaxation began in space group P-3m1 with 15 atoms in the primitive cell, and didn't keep that symmetry.", "The lowest calculated mixture of competing phases rests on the fitted energy of W, with which that metal's compounds are usually off by 0.1 eV for each of its atoms, and seldom by over 0.3. Alloys and other metal-rich compounds of W are left out in r²SCAN+U, and one of them might lower the mixture.", "The electrons with a U may settle in several states, and this is the lowest that a search found in this cell."]}, "run_times": {"this_property": ["Our DFT code, r²SCAN+U single point with density of states, 2 runs (30 atoms, 60 k-points, 480-point k-mesh for the density of states, spin-polarised): 8.3 to 8.6 min each on 16 vCPUs (AMD EPYC).", "Of these, the runs added for the analysis of the shells (methods run: r²SCAN+U) used 2.2 vCPU-hours.", "Of these, the runs added for the analysis of the band edges (methods run: r²SCAN+U) used 2.3 vCPU-hours.", "A calculation may also rest on runs that weren't added for it."]}}